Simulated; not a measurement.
{"formula": "BaMnSnF6", "space_group": "P3", "property": "orbital make-up of the electronic states", "method": {"name": "r²SCAN+U (U = 1.7 eV on Mn), with Löwdin's projections of the states", "program": "our DFT code", "known_error": "In our tests on eleven compounds of Cr to Ni, VASP's U, which acts on other orbitals than our DFT code's, gave the d states 1 to 9 points more of the valence edge, in one made the lowest empty state another band's, and moved the d states' centre up by up to 0.4 eV and the anion's p down by up to 0.6 in the five where those were compared, while another choice of orbitals often changes a share by 10 to 60% of itself."}, "notes": ["Our DFT code projects the states on free atoms' orbitals, made orthogonal by Löwdin's method, and our own script averages over energy, so counts and shares are approximate.", "A shell's centre is the mean energy of the middle 80% of its filled states, over all its element's atoms, and its marks are the means around their 10% and 90% points. Its count includes its share of the bonds, so a formally empty shell has one too.", "What a shell has below the lowest energy that is counted, as in the 2s bands of N, O and F, is left out, so its count can be short.", "Energies are from the valence-band top, and states are counted down to −12 eV, or −17 for Ba 5p and Sn 5s. A shell may have gaps between its marks, so its centre is a mean and needn't be a level. Weight in a distant band can pull a mark far out, and the centre too.", "The U lowers the filled states of the shell that it acts on and raises the empty ones, so these figures depend on its size.", "The shares of the highest filled and the lowest empty state are means over any states that are degenerate with them. Those within 0.3 eV can differ, since a flatter band nearby can outweigh that state.", "The rest of the states lies in shells that aren't named, such as most elements' outer s, or in no orbital, as between the atoms. Most metals' empty p shells aren't projected on, so their neighbours' counts and shares take in part of that weight.", "The empty d shell of Ba is projected on for the shares, and not for the counts.", "The d shell of Ba is wide enough to take in part of the neighbours' states, so its weight in the filled states can be too high.", "These states are calculated without spin–orbit coupling, which would split Ba 5p and Sn 5p.", "The remaining notes are on the crystal's structure and ground state.", "In our tests on five chlorides and bromides, the gap in r²SCAN with a U was up to 1.5 eV too narrow. We have tested no fluoride, whose gap may be several eV too narrow.", "r²SCAN+U can choose the wrong magnetic order, or give one to a crystal that really has none."], "caution": "The crystal's structure or ground state is in some doubt; see the notes after the results.", "values": {"filled_shells": {"Ba 5p": {"electrons_per_atom": 5.9, "centre_eV": -10.75, "lower_mark_eV": -10.9, "upper_mark_eV": -9.6}, "Mn 3d": {"electrons_per_atom": 5.1, "centre_eV": -1.7, "lower_mark_eV": -4.7, "upper_mark_eV": -0.1}, "Sn 5s": {"electrons_per_atom": 1.8, "centre_eV": -3.26, "lower_mark_eV": -6.8, "upper_mark_eV": -0.3}, "Sn 5p": {"electrons_per_atom": 0.8, "centre_eV": -3.85, "lower_mark_eV": -5.2, "upper_mark_eV": -0.5}, "F 2p": {"electrons_per_atom": 5.7, "centre_eV": -3.79, "lower_mark_eV": -5.2, "upper_mark_eV": -2.5}}, "shares_within_0.3_eV_of_the_valence_band_top_percent": {"Mn 3d": 59, "F 2p": 32, "Sn 5s": 6, "Sn 5p": 1, "Ba 5d": 1, "the rest": 2}, "shares_within_0.3_eV_of_the_conduction_band_bottom_percent": {"Sn 5p": 54, "F 2p": 8, "Mn 3d": 6, "Ba 5d": 6, "the rest": 25}, "shares_of_the_highest_filled_state_percent": {"Mn 3d": 47, "F 2p": 35, "Sn 5s": 14, "Sn 5p": 1, "the rest": 1}, "shares_of_the_lowest_empty_state_percent": {"Sn 5p": 56, "F 2p": 7, "Ba 5d": 5, "Mn 3d": 5, "the rest": 27}}, "structure": {"cell": {"a": 6.056, "c": 4.402}, "sites": [["Ba", "1a", 0, 0, 0], ["Mn", "1b", "1/3", "2/3", 0.3502], ["Sn", "1c", "2/3", "1/3", 0.4294], ["F", "3d", 0.0827, 0.7726, 0.5275], ["F", "3d", 0.4547, 0.0252, 0.0979]], "relaxed_in": "r²SCAN+U (U = 1.7 eV on Mn)", "starting_structure": "a calculated one from the Alexandria database"}, "ground_state": {"method": "r²SCAN+U", "program": "our DFT code", "energy_above_hull_meV_per_atom": 53, "magnetic_order": "antiferromagnetic", "kind_of_order_is_decided_in_this_method": false}, "notes_on_the_results": {"notes": ["The highest energy at which Ba 5p holds most of the states is −10.66 eV, and the next band begins 3.80 eV above that.", "The remaining notes are on the crystal's structure and ground state.", "The magnetic order is undecided, since the lowest states are too close to rank with confidence.", "The gap depends on the order: in r²SCAN+U and on the same k-points, another state, with a net moment of 5.0 μB per formula unit, has a gap that is 0.05 eV narrower."]}, "run_times": {"this_property": ["Our DFT code, r²SCAN+U single point with density of states, 2 runs (18 atoms, 80 k-points, 891-point k-mesh for the density of states, spin-polarised): 4.9 to 5.2 min each on 16 vCPUs (AMD EPYC).", "Of these, the runs added for the analysis of the shells (methods run: r²SCAN+U) used 83 vCPU-minutes.", "Of these, the runs added for the analysis of the band edges (methods run: r²SCAN+U) used 78 vCPU-minutes.", "A calculation may also rest on runs that weren't added for it."]}}